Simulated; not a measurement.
{"formula": "Ba4In2Te2Se5", "space_group": "P4/mbm", "property": "point defect", "of": {"defect": "In on Ba's site", "site": ["Ba", "4g", 0.155, 0.655, 0]}, "method": {"name": "r²SCAN+rVV10 supercell at one k-point, searched from several starting structures in PBEsol, corrected for its size, and set against HSE06's band edges", "program": "VASP 6.6.1, with our DFT code for the band edges and the permittivity, and pydefect 0.10.1 for the correction", "known_error": "This sort of defect wasn't checked systematically, but donors' levels deeper than 0.1 eV were 0.4 eV from measured ones on average, and anion vacancies' 0.6 eV, and localised holes were up to 0.8 eV too deep; formation energies were 0.5 eV off for Schottky and Frenkel pairs, nearly all in halides, and a like calculation of neutral oxygen vacancies was 0.8 eV off."}, "notes": ["Charges from +1 to −1 were calculated, in a supercell of 52 atoms whose images lie 12.2 Å apart. There, at one mean-value k-point, away from Γ, VASP relaxed 13 defect structures with PBEsol, and then, with r²SCAN+rVV10, the best at each charge that the defect held. A relaxation stops, often at its first step in the second functional, once it is predicted to gain under 4 meV more in the first or 8 meV in the second, and that gain is counted. One that runs out of steps may have up to 50 meV left. The size correction (after Kumagai and Oba) uses a static permittivity of 13.3 to 14.2 by axis. Of two sites it is on the one that is lowest at a charge of +1, by 0.07 eV in PBEsol. Its other charges were started only there, and on another site its levels may differ.", "The remaining notes are on the crystal's structure and ground state.", "The gap in r²SCAN+rVV10 is typically 20 to 30% too narrow, by our tests.", "With spin–orbit coupling a gap in r²SCAN+rVV10 is usually too narrow, so it needn't be nearer the real one than the gap without."], "caution": "Some of these results are doubtful; see the notes after them.", "structure": {"cell": {"a": 8.605, "c": 11.338}, "sites": [["Ba", "4e", 0, 0, 0.2867], ["Ba", "4g", 0.155, 0.655, 0], ["In", "4f", 0, 0.5, 0.345], ["Te", "4h", 0.1815, 0.6815, 0.5], ["Se", "2a", 0, 0, 0], ["Se", "8k", 0.3408, 0.8408, 0.1977]], "relaxed_in": "r²SCAN+rVV10", "starting_structure": "a calculated one from the Materials Project"}, "values": {"host_band_gap_eV": 2.67, "stable_charges": [1, 0, -1], "transition_levels": [{"charges": "+1/0", "above_valence_band_eV": 0.95, "below_conduction_band_eV": 1.71}, {"charges": "0/-1", "above_valence_band_eV": 1.01, "below_conduction_band_eV": 1.66, "kind": "hole localised at the defect"}], "formation_energy_with_fermi_level_at_valence_band_top_eV": {"+1": -0.15, "0": 0.81, "-1": 1.81}, "formation_energy_with_fermi_level_in_mid_gap_eV": 0.48, "growth_for_these_energies": {"favours_the_defect": "most", "chemical_potentials_from_elements_at_0_K_eV": {"In": -0.01, "Ba": -3.52}, "in_equilibrium_with": ["solid InTe (structure by analogy)", "solid Ba₂In₂Se₅ from the Materials Project"]}, "opposite_growth": {"chemical_potentials_from_elements_at_0_K_eV": {"In": -1.25, "Ba": -4.16}, "in_equilibrium_with": ["solid BaSe from the Materials Project", "solid BaTe₂ from the Materials Project"], "adds_to_formation_energy_eV": 0.61}, "unpaired_electrons": {"+1": 0, "0": 1, "-1": 0}}, "ground_state": {"method": "r²SCAN+rVV10", "program": "our DFT code", "energy_above_hull_meV_per_atom": 0, "magnetic_order": "none"}, "notes_on_the_results": {"notes": ["Aligned by the mean electrostatic potential, HSE06's valence-band top lies 0.30 eV below r²SCAN+rVV10's, and its conduction-band bottom 0.19 eV above r²SCAN+rVV10's, whose gap is 2.17 eV with the supercell's settings. These values leave out spin–orbit coupling, which narrows the ground state's gap by 0.14 eV. Unless it is said below, a deep level stays put while those edges move, so its depth changes by that edge's shift.", "At the level (0/−1) the hole is localised on and around one In (one with 4 Se neighbours). Its energy is taken from the orbital that it empties, in the distorted cell with that orbital filled, since r²SCAN would spread it out, and moves with the valence-band top from r²SCAN to HSE06. In our tests holes that spread this far over their neighbours came out 0.2 to 0.3 eV too deep in a cell of the usual size.", "At a charge of +1, it has 5 Se at 2.62 to 3.14 Å, where Ba had 8 Se at 3.18 to 3.51 Å and 1 Ba at 3.77 Å (of which 1 Ba is now 4.11 Å away and 3 Se are now 3.88 to 4.54 Å away), and lies 0.7 Å off the site, and 2 Se atoms have moved 0.7 to 0.9 Å towards the defect's site. At a charge of −1, it has 4 Se at 3.01 to 3.22 Å and 1 Ba at 3.64 Å, where Ba had 8 Se at 3.18 to 3.51 Å and 1 Ba at 3.77 Å (of which 4 Se are now 3.72 to 3.87 Å away). At a charge of 0 the defect has the localised hole. 35% of its orbital is on one In, with 39% in all on two Se nearby. The In's 4 bonds to Se, of 3.01 to 3.22 Å, shorten by between 0.13 and 0.32 Å. The In moves 0.32 Å relative to those neighbours.", "The following capture's numbers are only for information, and aren't settled, since the carrier is loosely trapped, and in GaN such a one's emission came out 0.8 eV too low. At a charge of 0 the defect can capture an electron from the conduction-band bottom, which frees 1.66 eV. The atoms then move, by 5.4 amu^½ Å in mass-weighted distance, and give 0.55 eV to phonons, so the emission peaks at 1.11 eV. Of that relaxation, 0.14 eV is the correction for the cell's size, mostly for the ions' polarisation beyond it. The motion and its forces are only those within the cell. By the forces that set off that motion, the phonons' mean energy is 15 meV, and so the Huang–Rhys factor is 37. That makes the band 0.21 eV wide at half its height in the cold, and 0.40 eV at 300 K. The two states' parabolas cross 0.56 eV up, which is the classical barrier to capture without light. Any error in HSE06's gap passes into these energies.", "With the Fermi level less than 0.15 eV above the valence-band top, or less than 0.85 eV below the conduction-band bottom, its energy is below zero, so it would form until it had pushed the Fermi level back.", "The charge 0 is stable by only 0.03 eV, which is within this method's error, so it may not be stable at all. Only the nearest neighbours are listed, so longer bonds may be left out. HSE06 often makes so wide a gap too narrow, by a few tenths of an eV or, in the widest, by over 2 eV, so levels may lie further from one edge or both than is given, and one just inside the true gap may be missed. The edges' error also passes into the formation energies of charged states, and of those with a shallow or localised carrier.", "The remaining notes are on the crystal's structure and ground state.", "The ground state's band edges weren't searched for again with spin–orbit coupling, so its gap with that may be too wide."]}, "run_times": {"this_property": ["Our DFT code, r²SCAN single point, 2 runs (26 atoms): 15 s (18 k-points) and 37 s (54 k-points) on 4 vCPUs (Intel Xeon 6975P-C).", "Our DFT code, r²SCAN single point with band energies, 3 runs (26 atoms, 18 k-points): from 27 s (bands at 4 k-points) to 97 s (bands at 16 k-points) on 4 vCPUs, summing to 2.8 min.", "Our DFT code, r²SCAN single point with band energies (26 atoms, 18 k-points, bands at 25 k-points): 4 s on one H100 GPU.", "Our DFT code, HSE06 single point with band energies (26 atoms, 18 k-points, bands at 3 k-points): 3.9 min on 32 vCPUs (AMD EPYC).", "Our DFT code, r²SCAN single point with band energies (26 atoms, 32 k-points, bands at 4 k-points): 33 s on 4 vCPUs (Intel Xeon 6975P-C).", "Our DFT code, r²SCAN DFPT Γ-point phonons, permittivity and Born charges with their ground state (26 atoms, 36 k-points, further k-points of its own for the field's response): 2.1 min on 16 vCPUs (AMD EPYC).", "pydefect, finite-size charge corrections, 18 runs: 2 to 4 s each on 4 vCPUs, summing to 45 s.", "Its runs, timed or not, include those on the perfect crystal, and any on an element, but not those behind its hull of competing phases."]}}